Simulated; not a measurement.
{"formula": "KSbOSe", "space_group": "Cc", "property": "refractive index and optical absorption", "method": {"name": "r²SCAN+rVV10 by independent particles, moved to HSE06's gap, without excitons, local fields, phonons or spin–orbit coupling", "program": "dft", "known_error": "In our tests on 54 crystals with direct gaps over 1.2 eV, it missed the refractive index measured below the gap by 3% on average, while Abbe numbers were about a quarter too high, and absorption near the edge was often only half the measured."}, "notes": ["If p, d or f levels of Sb form a band edge, spin–orbit coupling mixes them, which can brighten a weak or forbidden transition, though not one that parity forbids, and can shrink the spread between polarisations.", "The onsets share the error of HSE06's gap. In our tests on 150 semiconductors to which it gave 1 to 4 eV, HSE06 missed the measured gap by 0.3 eV on average, and was up to about 1 eV too narrow in ionic ones.", "Coordinates of k are in the reciprocal axes of the conventional cell.", "The remaining notes are on the crystal's structure and ground state.", "The gap in r²SCAN+rVV10 is typically 20 to 30% too narrow, by our tests.", "With spin–orbit coupling a gap in r²SCAN+rVV10 is usually too narrow, so it needn't be nearer the real one than the gap without."], "structure": {"cell": {"a": 7.282, "b": 10.711, "c": 5.823, "beta": 114.36}, "sites": [["K", "4a", 0, 0.126, 0], ["Sb", "4a", 0.0434, 0.43, 0.7357], ["O", "4a", 0.2236, 0.4958, 0.0899], ["Se", "4a", 0.307, 0.1206, 0.6463]], "relaxed_in": "r²SCAN+rVV10", "starting_structure": "a calculated one from the Open Quantum Materials Database"}, "values": {"refractive_index_at_long_wavelengths": 2.27, "electronic_permittivity": 5.15, "refractive_index_at_589_nm": 2.46, "refractive_index_at_589_nm_by_polarisation": {"nearly perpendicular to the bc plane": 2.3, "along b": 2.4, "at 5° from c": 2.65}, "birefringence_at_long_wavelengths": 0.245, "birefringence_at_589_nm": 0.344, "abbe_number": null, "onset_of_direct_absorption_at_1_per_μm_eV": 2.73, "onset_above_band_gap_eV": 0.28, "onset_of_direct_absorption_at_10_per_μm_eV": 3.12, "direct_absorption_at_589_nm_per_μm": 0, "efficiency_of_an_ideal_solar_cell_0.5_μm_thick_by_direct_absorption_percent": 7.7}, "ground_state": {"method": "r²SCAN+rVV10", "program": "dft", "energy_above_hull_meV_per_atom": 41, "magnetic_order": "none"}, "notes_on_the_results": {"notes": ["Every transition is moved up by 0.57 eV, which makes the least direct gap 2.61 eV, as in HSE06. The band gap in HSE06 is 2.46 eV, and without phonons nothing is absorbed between the two.", "The transition across r²SCAN+rVV10's least direct gap, at the zone-boundary point k = (0, 1, 0), is weak: its Kane energy 2|p|²/m is 0.23 eV, as a mean over polarisations. The first transition at that point whose mean Kane energy is 1 eV or more lies 0.55 eV higher.", "Some polarisation reaches 1 per μm at 2.65 eV, and at 2.95 eV all of them do, a spread of 0.30 eV. The first polarisation lies along b and the last at 56° from c, 90° apart.", "Up to 10 eV, the mean ε₂, smoothed by 0.1 eV, has peaks of 6.6 at 4.5 eV, 6.9 at 5.1 eV and 4.4 at 8.0 eV.", "The mean index rises by 0.2020 from 656 to 486 nm, for an Abbe number of 7.2, which doesn't count, since the crystal absorbs at or near those wavelengths.", "Sunlight (AM1.5G) offers 6.7 mA/cm² above the band gap of 2.46 eV, of which a film 500 nm thick on a mirror, with no reflection at its front, absorbs 3.9 by direct transitions. With only the radiative loss of a perfect absorber with that gap, a film's efficiency would be 7.7%.", "Spin–orbit coupling, which is left out, narrows the band gap by 0.12 eV, but hardly changes the least direct one."]}, "run_times": {"this_property": ["HSE06 single point with band energies (8 atoms, 63 k-points, bands at 9 k-points): 55 s on 16 vCPUs (Intel Xeon).", "r²SCAN+rVV10 single point with independent-particle optics (8 atoms, 80 k-points, 84 bands, k·p interpolation between the k-points): 53 s on 4 vCPUs (Intel Xeon).", "r²SCAN+rVV10 single point with independent-particle optics (8 atoms, 80 k-points, 1 k-point for the optics, 15 empty bands): 41 s on 4 vCPUs (Intel Xeon).", "Together these used 21 vCPU-minutes."]}}